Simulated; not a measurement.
{"material": "Pm-3m TiRu(110) on P-6m2 TaN(10-10)", "family": "joints between two conductors", "design": {"substrate": "TaN P-6m2", "film": "TiRu", "fit": 1}, "method": "One abrupt interface between two stoichiometric slabs in vacuum, at 0 K, with the film strained to the substrate. Indices are on the axes of each space group's standard setting. Each crystal was relaxed beforehand in r²SCAN+rVV10 in VASP. The learned potential PET-MAD ranked its faces and endings, and with D3 chose the arrangement, and but for magnetic metals and some other magnets set the film's thinning and inner displacements and each slab's far face, which DFT holds as they are. r²SCAN+rVV10 in our DFT code (PAW, 480 eV, dipole correction) relaxed up to 6 Å on each side of the interface, and the same atoms of each slab alone, for up to three pairs of endings. The values are those of the pair with the highest work of separation less the cost of its two cuts, which is the potential's less what the bare slabs gain in DFT.", "check_against_measurements": {"summary": "The works were compared with published values for 30 pairs. The 6 pairs of solid elements, whose values rest on estimated surface energies, were 0.27 J/m² off (root mean square), but the 24 of a metal on a carbide, nitride or boride, mostly measured as liquid drops and then raised by 28% (the median by which the solid metals' calculated surface energies exceed their liquids' measured surface tensions), were 1.3 J/m² too high on average, and their differences hardly beat predicting none (1.15 against 1.26 J/m²). The work functions of 41 faces, nearly all of elements, were 0.31 eV off, and 0.11 eV too low on average. Works between other compounds, and the distance, are unchecked. About a fifth of the library was added after this comparison: most of its magnets, ordered alloys and semimetals, every crystal of over 24 atoms, and those with Pr, Nd or a noble gas.", "properties": {"work of separation": {"bar": "missed, with an error in a change of 1.18 J/m², against a bar of 0.45 and 1.44 for predicting no change", "least_change_taken_as_resolved": "1.45 J/m²"}, "contact potential": {"bar": "missed, with an error in a change of 0.41 eV, against a bar of 0.30 and 0.82 for predicting no change", "least_change_taken_as_resolved": "0.45 eV"}}}, "warnings": ["Nothing tests how far the two crystals would react in time, or whether this interface could be grown. Other faces, endings or oxygen contents can give very different values."], "substrate": {"formula": "TaN", "space_group": "P-6m2", "lattice_lengths_A": [2.931, 2.931, 2.881], "face": "(10-10)", "cells_in_the_ending": 1, "outer_planes_before_relaxing": "N, Ta at 0.8 Å, N at 2.5 Å", "on_the_relaxed_bare_face": "each element's outermost atom lies at a depth of 0.0 Å for N and 0.6 Å for Ta", "bare_work_function_eV": 5.47}, "film": {"formula": "TiRu", "space_group": "Pm-3m", "lattice_lengths_A": [3.064, 3.064, 3.064], "face": "(110)", "cells_in_the_ending": 1, "outer_planes_before_relaxing": "TiRu, TiRu at 2.2 Å", "on_the_relaxed_bare_face": "each element's outermost atom lies at a depth of 0.0 Å for Ti and 0.2 Å for Ru", "note": "The lattice lengths are the unstrained crystal's, and the bare levels the strained film's.", "bare_work_function_eV": 4.71}, "fit": "2 cells of TiRu(110) on 3 of TaN(10-10), with [001] along [1-210], in 25.3 Å² and 54 atoms; the film is strained by −0.3% and −4.3% in the plane and +1.2% along its normal", "values": {"work_of_separation_J_per_m2": 3.66, "shortest_distance_across_A": 1.95, "contact_potential_eV": -0.76}, "standard_errors": {}, "definitions": {"work_of_separation_J_per_m2": "The energy to part the interface into two relaxed slabs, with the film still strained.", "shortest_distance_across_A": "The shortest distance between an atom of the substrate and one of the film.", "contact_potential_eV": "The film's work function less the substrate's, on the bare faces that join."}, "search": ["the learned potential PET-MAD, with D3's dispersion, relaxed 32 placings, and has a work of separation of 3.83 J/m² for this one", "TaN ends, before relaxing and in one cell of its face, in N, Ta at 0.8 Å, N at 2.5 Å", "TiRu ends, before relaxing and in one cell of its face, in TiRu, TiRu at 2.2 Å"], "other_endings": [], "bonding": "shortest distance across 1.95 Å (Ti–N, the film's atom first); contacts within 1.17 times their covalent radii and 0.7 Å of both atoms' shortest: Ti–N 11.8 per nm² at 1.95–2.33 Å, Ru–N 7.9 per nm² at 2.36 Å, Ru–Ta 7.9 per nm² at 2.86 Å, Ti–Ta 3.9 per nm² at 2.89 Å", "structure": {"cell_A": [[0.0, 2.93, 0.0], [-8.642, 0.0, 0.0], [0.0, 0.0, 38.4]], "symbols": "Ta N Ta N Ta N Ta N Ta N Ta N Ta N Ta N Ta N Ta N Ta N Ta N Ta N Ta N Ta N Ti Ru Ti Ru Ti Ru Ti Ru Ti Ru Ti Ru Ti Ru Ti Ru Ti Ru Ti Ru Ti Ru Ti Ru", "substrate_atoms": 30, "positions_from_the_learned_potential_A": [[-5.76, 0.0, 7.33], [-4.32, 1.47, 8.17], [-5.76, 1.47, 9.85], [-4.32, 2.93, 10.7], [-5.76, 2.93, 12.38], [-4.32, 1.47, 13.23], [-5.76, 1.46, 14.93], [-4.33, 0.01, 15.76], [-5.75, 2.9, 17.49], [-4.29, 1.53, 18.29], [-2.88, 0.0, 7.33], [-1.44, 1.47, 8.17], [-2.88, 1.47, 9.85], [-1.44, 2.93, 10.7], [-2.88, 2.93, 12.38], [-1.44, 1.47, 13.23], [-2.88, 1.48, 14.93], [-1.44, 0.01, 15.76], [-2.88, 0.02, 17.47], [-1.48, 1.53, 18.3], [-8.64, 0.0, 7.33], [-7.2, 1.47, 8.17], [-8.64, 1.47, 9.85], [-7.2, 2.93, 10.7], [0.0, 2.93, 12.38], [-7.2, 1.47, 13.23], [-8.64, 1.46, 14.93], [-7.2, 2.92, 15.74], [-0.01, 2.9, 17.49], [-7.2, 1.4, 18.08], [-0.72, 1.16, 31.07], [-2.88, 2.62, 30.88], [-2.88, 1.16, 28.89], [-0.72, 2.62, 28.83], [-0.72, 1.16, 26.67], [-2.88, 2.63, 26.64], [-2.88, 1.16, 24.48], [-0.72, 2.62, 24.49], [-0.72, 1.15, 22.28], [-2.88, 2.61, 22.29], [-2.88, 1.24, 20.01], [-0.7, 2.51, 20.22], [-5.04, 1.16, 31.07], [-7.2, 2.62, 30.88], [-7.2, 1.16, 28.89], [-5.04, 2.62, 28.83], [-5.04, 1.16, 26.67], [-7.2, 2.63, 26.64], [-7.2, 1.16, 24.48], [-5.04, 2.62, 24.49], [-5.04, 1.15, 22.29], [-7.2, 2.63, 22.32], [-7.2, 1.18, 20.03], [-5.06, 2.5, 20.22]], "relaxed_positions_A": [[-5.76, 0.0, 7.33], [-4.32, 1.47, 8.17], [-5.76, 1.47, 9.85], [-4.32, 2.93, 10.7], [-5.76, 2.93, 12.38], [-4.32, 1.47, 13.23], [-5.76, 1.46, 14.92], [-4.32, -0.0, 15.78], [-5.76, 2.9, 17.47], [-4.3, 1.49, 18.25], [-2.88, 0.0, 7.33], [-1.44, 1.47, 8.17], [-2.88, 1.47, 9.85], [-1.44, 2.93, 10.7], [-2.88, 2.93, 12.38], [-1.44, 1.47, 13.23], [-2.88, 1.46, 14.93], [-1.45, -0.0, 15.78], [-2.88, -0.01, 17.5], [-1.46, 1.49, 18.25], [-8.64, 0.0, 7.33], [-7.2, 1.47, 8.17], [-8.64, 1.47, 9.85], [-7.2, 2.93, 10.7], [0.0, 2.93, 12.38], [-7.2, 1.47, 13.23], [-8.64, 1.46, 14.92], [-7.2, 2.91, 15.74], [-0.0, 2.9, 17.47], [-7.2, 1.41, 18.06], [-0.72, 1.22, 31.12], [-2.88, 2.69, 30.94], [-2.88, 1.22, 28.95], [-0.72, 2.69, 28.88], [-0.72, 1.22, 26.72], [-2.88, 2.69, 26.69], [-2.88, 1.22, 24.51], [-0.72, 2.69, 24.52], [-0.71, 1.24, 22.32], [-2.88, 2.69, 22.33], [-2.88, 1.29, 20.09], [-0.75, 2.6, 20.21], [-5.04, 1.22, 31.12], [-7.2, 2.69, 30.94], [-7.2, 1.22, 28.95], [-5.04, 2.69, 28.88], [-5.04, 1.22, 26.72], [-7.2, 2.69, 26.69], [-7.2, 1.22, 24.51], [-5.05, 2.69, 24.52], [-5.05, 1.24, 22.32], [-7.2, 2.7, 22.32], [-7.2, 1.24, 20.01], [-5.01, 2.6, 20.21]], "largest_force_eV_per_A": 0.035}, "run_times": ["structure search with the learned potential PET-MAD and D3 (54 atoms): 83 s on 16 vCPUs (AMD EPYC).", "r²SCAN+rVV10 relaxation of a slab in our DFT code, 3 runs (24 to 54 atoms): 36 to 108 s each on 16 vCPUs (Intel Xeon).", "r²SCAN+rVV10 single point of a slab in our DFT code, 3 runs (24 to 54 atoms): 30 to 124 s each on 16 vCPUs (Intel Xeon)."]}